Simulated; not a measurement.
{"formula": "Li5I4Br", "space_group": "P3m1", "property": "electric field gradients and quadrupole couplings", "method": {"name": "r²SCAN+rVV10", "program": "dft", "known_error": "In our tests on 74 crystals, 83 quadrupole couplings of various elements lay typically 10% from the measured ones, and within 25% four times in five, though small ones can be far off."}, "notes": ["The gradients are for atoms at rest. Vzz is the tensor's principal value of largest size. A coupling is the size of eQVzz/h, for the isotope's tabulated quadrupole moment Q (Stone, IAEA, INDC(NDS)-0833, 2021). A site's number counts its element's sites in the structure's order.", "Spin–orbit coupling is left out, which can move the gradients at and beside I. In our tests it moved some heavy elements' by next to nothing, and Bi's in Bi₂Se₃ by over half.", "The remaining notes are on the crystal's structure and ground state.", "The gap of a halide in r²SCAN+rVV10 is typically 25 to 35% too narrow, by our tests.", "With spin–orbit coupling a gap in r²SCAN+rVV10 is usually too narrow, so it needn't be nearer the real one than the gap without."], "values": {"sites": {"Li1": {"Vzz_1e21_V_per_m2": 0.008, "asymmetry": 0.0, "isotope": "7Li", "quadrupole_coupling_size_MHz": 0.0076, "highest_NQR_line_MHz": 0.0038}, "Li2": {"Vzz_1e21_V_per_m2": 0.021, "asymmetry": 0.0, "isotope": "7Li", "quadrupole_coupling_size_MHz": 0.021, "highest_NQR_line_MHz": 0.01}, "Li3": {"Vzz_1e21_V_per_m2": 0.02, "asymmetry": 0.0, "isotope": "7Li", "quadrupole_coupling_size_MHz": 0.019, "highest_NQR_line_MHz": 0.01}, "Li4": {"Vzz_1e21_V_per_m2": 0.006, "asymmetry": 0.0, "isotope": "7Li", "quadrupole_coupling_size_MHz": 0.006, "highest_NQR_line_MHz": 0.003}, "Li5": {"Vzz_1e21_V_per_m2": 0.006, "asymmetry": 0.0, "isotope": "7Li", "quadrupole_coupling_size_MHz": 0.0061, "highest_NQR_line_MHz": 0.003}, "Li6": {"Vzz_1e21_V_per_m2": -0.035, "asymmetry": 0.0, "isotope": "7Li", "quadrupole_coupling_size_MHz": 0.034, "highest_NQR_line_MHz": 0.017}, "Li7": {"Vzz_1e21_V_per_m2": -0.035, "asymmetry": 0.0, "isotope": "7Li", "quadrupole_coupling_size_MHz": 0.034, "highest_NQR_line_MHz": 0.017}, "Li8": {"Vzz_1e21_V_per_m2": 0.006, "asymmetry": 0.0, "isotope": "7Li", "quadrupole_coupling_size_MHz": 0.0061, "highest_NQR_line_MHz": 0.0031}, "Li9": {"Vzz_1e21_V_per_m2": 0.006, "asymmetry": 0.0, "isotope": "7Li", "quadrupole_coupling_size_MHz": 0.006, "highest_NQR_line_MHz": 0.003}, "Li10": {"Vzz_1e21_V_per_m2": 0.006, "asymmetry": 0.0, "isotope": "7Li", "quadrupole_coupling_size_MHz": 0.006, "highest_NQR_line_MHz": 0.003}, "I1": {"Vzz_1e21_V_per_m2": 2.57, "asymmetry": 0.0, "isotope": "127I", "quadrupole_coupling_size_MHz": 42.8, "highest_NQR_line_MHz": 12.9}, "I2": {"Vzz_1e21_V_per_m2": 2.61, "asymmetry": 0.0, "isotope": "127I", "quadrupole_coupling_size_MHz": 43.4, "highest_NQR_line_MHz": 13.0}, "I3": {"Vzz_1e21_V_per_m2": 1.41, "asymmetry": 0.0, "isotope": "127I", "quadrupole_coupling_size_MHz": 23.4, "highest_NQR_line_MHz": 7.02}, "I4": {"Vzz_1e21_V_per_m2": 1.36, "asymmetry": 0.0, "isotope": "127I", "quadrupole_coupling_size_MHz": 22.7, "highest_NQR_line_MHz": 6.8}, "I5": {"Vzz_1e21_V_per_m2": 1.35, "asymmetry": 0.0, "isotope": "127I", "quadrupole_coupling_size_MHz": 22.5, "highest_NQR_line_MHz": 6.76}, "I6": {"Vzz_1e21_V_per_m2": 1.37, "asymmetry": 0.0, "isotope": "127I", "quadrupole_coupling_size_MHz": 22.8, "highest_NQR_line_MHz": 6.84}, "I7": {"Vzz_1e21_V_per_m2": 1.36, "asymmetry": 0.0, "isotope": "127I", "quadrupole_coupling_size_MHz": 22.6, "highest_NQR_line_MHz": 6.78}, "I8": {"Vzz_1e21_V_per_m2": 1.33, "asymmetry": 0.0, "isotope": "127I", "quadrupole_coupling_size_MHz": 22.2, "highest_NQR_line_MHz": 6.66}, "Br1": {"Vzz_1e21_V_per_m2": -3.69, "asymmetry": 0.0, "Vzz_axis": "along c (towards a neighbouring Li)", "isotope": "79Br", "quadrupole_coupling_size_MHz": 27.5, "highest_NQR_line_MHz": 13.8}, "Br2": {"Vzz_1e21_V_per_m2": -3.67, "asymmetry": 0.0, "Vzz_axis": "along c (towards a neighbouring Li)", "isotope": "79Br", "quadrupole_coupling_size_MHz": 27.4, "highest_NQR_line_MHz": 13.7}}}, "structure": {"cell": {"a": 4.436, "c": 35.847}, "sites": [["Li", "1a", 0, 0, 0], ["Li", "1a", 0, 0, 0.1897], ["Li", "1a", 0, 0, 0.38], ["Li", "1a", 0, 0, 0.5871], ["Li", "1a", 0, 0, 0.7936], ["Li", "1b", "1/3", "2/3", 0.1036], ["Li", "1b", "1/3", "2/3", 0.2939], ["Li", "1b", "1/3", "2/3", 0.4838], ["Li", "1b", "1/3", "2/3", 0.6903], ["Li", "1b", "1/3", "2/3", 0.8968], ["I", "1a", 0, 0, 0.0769], ["I", "1a", 0, 0, 0.2672], ["I", "1a", 0, 0, 0.4575], ["I", "1a", 0, 0, 0.664], ["I", "1a", 0, 0, 0.8705], ["I", "1b", "1/3", "2/3", 0.5608], ["I", "1b", "1/3", "2/3", 0.7673], ["I", "1b", "1/3", "2/3", 0.9737], ["Br", "1b", "1/3", "2/3", 0.1731], ["Br", "1b", "1/3", "2/3", 0.3634]], "relaxed_in": "r²SCAN+rVV10", "starting_structure": "a calculated one from the Alexandria database"}, "ground_state": {"method": "r²SCAN+rVV10", "program": "dft", "energy_above_hull_meV_per_atom": 10, "magnetic_order": "none"}, "notes_on_the_results": {"notes": ["By Löwdin's projections, Br1's p orbital along the axis of Vzz holds 1.92 electrons, and the two across it 1.91 each on average; Br2's p orbital along the axis of Vzz holds 1.92 electrons, and the two across it 1.91 each on average. These counts move charge from anions to cations, so they compare only between sites with like neighbours, and to about 0.03 electron. In our tests an imbalance of under 0.2 electron followed the gradient poorly."]}, "run_times": {"this_property": ["r²SCAN+rVV10 single point with electric field gradients (20 atoms, 144 k-points): 31 s on 16 vCPUs (Intel Xeon).", "r²SCAN+rVV10 single point (20 atoms, 144 k-points): 37 s on 16 vCPUs (Intel Xeon).", "Together these used 18 vCPU-minutes."]}}